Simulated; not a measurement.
{"formula": "Y2CoGe2", "space_group": "C2/m", "property": "relaxed structure and formation energy", "method": {"name": "r²SCAN", "program": "dft", "known_error": "On magnetic metals in our tests, it missed measured formation enthalpies by 0.08 eV per atom and volumes by 2% on average. Its competing phases and elements may have used any of our builds. Put on one zero, their energies agreed within 0.13 meV per atom in nine of ten, but about one magnetic run in fifty ended in another state."}, "notes": ["A learned potential took the relaxation's first steps, and DFT finished it. No distortion of lower symmetry was looked for, except any that an order of spins or orbitals brings, so the crystal may be unstable against one.", "The hull is built from a list of measured and predicted phases of these elements, in the same method. Most of those were relaxed by a learned potential and then loosely by DFT, which in a few left the potential's cell as it was.", "In our tests the cohesive energies of 22 transition metals missed by 0.4 eV per atom on average, and a compound carries its elements' errors in proportion.", "The states at the Fermi level are averaged over about 0.1 eV.", "A label such as Y1 counts that element's sites, in the structure's order.", "The formation energy is relative to hcp Y (ferromagnetic in r²SCAN, unlike the real metal; the moments lower that metal by about 40 meV per Y atom), ferromagnetic fcc Co (lower in r²SCAN than its usual form) and diamond Ge.", "Our list of phases has no other structure of this formula, so none was compared.", "r²SCAN puts the magnetic metals Cr, Fe and Co too low in energy beside many of their compounds, so one that has been made can seem unstable, most of all where that element is among its competing phases. In our tests, the formation energies of CoSb, Co₂P, Zr₂Co, HfCo₂, FeGe, FeSi and Cr₃Si lay about 0.1 to 0.2 eV per atom above measured ones, but those of Pt's alloys with Cr or Fe (CrPt₃, FePt, FePt₃ and Fe₃Pt) lay about as far below.", "r²SCAN can give a metal moments that are too large, or that the real one lacks, and can choose the wrong order."], "values": {"formation_energy_eV_per_atom": -0.774, "energy_above_hull_meV_per_atom": 16, "cohesive_energy_eV_per_atom": 4.92, "band_gap_eV": 0.0, "states_at_fermi_level_per_eV_per_atom": 0.54, "unenhanced_sommerfeld_coefficient_mJ_per_K2_per_mol_of_atoms": 1.28, "density_g_per_cm3": 6.4, "volume_Å3_per_atom": 19.82, "magnetic_order": "ferromagnetic", "kind_of_order_is_decided_in_this_method": true, "net_moment_μB_per_formula_unit": 0.49, "dimensions_of_bonding": 3, "is_polar": false, "nearest_neighbours_Å": {"Co–Ge": 2.38, "Y–Ge": 2.92}, "neighbours": {"Y1": "7 Ge at 2.92 to 3.23 Å, 4 Co (1 at 2.99, 2 at 3.02 and 1 at 3.14 Å) and 4 Y (1 at 3.50, 1 at 3.65 and 2 at 3.68 Å)", "Y2": "6 Ge at 2.93 to 3.09 Å, 2 Co at 3.32 Å and 6 Y (1 at 3.42, 1 at 3.65 and 4 at 3.68 Å)", "Co": "4 Ge (2 at 2.38, 1 at 2.49 and 1 at 2.52 Å), 6 Y at 2.99 to 3.32 Å and 2 Co at 3.22 Å", "Ge1": "3 Co (2 at 2.38 and 1 at 2.49 Å), 1 Ge at 2.82 Å and 6 Y at 2.93 to 3.23 Å", "Ge2": "1 Co at 2.52 Å, 1 Ge at 2.71 Å and 7 Y at 2.92 to 3.09 Å"}, "lowest_mixture_of_other_formulas": [{"formula": "Y4Ge3", "space_group": "I-43d", "share_of_atoms": 0.56, "formation_energy_eV_per_atom": -1.013, "structure_is_by_analogy": true}, {"formula": "YCo2Ge2", "space_group": "I4/mmm", "share_of_atoms": 0.4, "formation_energy_eV_per_atom": -0.557, "structure_is_from": "the Materials Project"}, {"formula": "Co", "share_of_atoms": 0.04}], "energy_above_that_mixture_meV_per_atom": 16}, "structure": {"cell": {"a": 10.502, "b": 4.217, "c": 10.232, "beta": 118.97}, "sites": [["Y", "4i", 0.0044, 0, 0.3311], ["Y", "4i", 0.1856, 0, 0.1035], ["Co", "4i", 0.2738, 0, 0.6287], ["Ge", "4i", 0.3468, 0, 0.431], ["Ge", "4i", 0.4908, 0, 0.1277]], "relaxed_in": "r²SCAN", "before_relaxation": {"source": "a calculated one, made by putting other elements into a structure from the Materials Project or the Crystallography Open Database and relaxing it with the learned potential PET-OMat", "space_group": "C2/m", "cell": {"a": 10.529, "b": 4.19, "c": 10.212, "beta": 117.72}, "sites": [["Y", "4i", 0.0051, 0, 0.3322], ["Y", "4i", 0.1871, 0, 0.1127], ["Co", "4i", 0.2758, 0, 0.6482], ["Ge", "4i", 0.3421, 0, 0.4369], ["Ge", "4i", 0.486, 0, 0.124]]}}, "notes_on_the_results": {"notes": ["The relaxed crystal is itself among the listed phases, one built by analogy with a form of Tb₂CoGe₂."]}, "run_times": {"relaxation_and_ground_state": ["The learned potential PET-OMat, first guess at the structure, which DFT may not use (10 atoms): 12 s on 4 vCPUs (Intel Xeon).", "r²SCAN single point, 2 runs (10 atoms): 20 s (64 k-points, spin-polarised) and 20 s (288 k-points, light settings) on 4 vCPUs (AMD EPYC).", "r²SCAN single point, 23 runs (spin-polarised): from 15 s (10 atoms, 288 k-points, light settings) to 3.3 min (40 atoms, 200 k-points) on 16 vCPUs (AMD EPYC), summing to 20 min.", "r²SCAN relaxation, 5 runs (spin-polarised): from 42 s (10 atoms, 240 k-points, 8 steps) to 2.4 min (40 atoms, 56 k-points, 6 steps) on 16 vCPUs (AMD EPYC), summing to 5.8 min.", "r²SCAN single point with band energies (10 atoms, 800 k-points, bands at 282 k-points, spin-polarised): 77 s on 16 vCPUs (AMD EPYC).", "Together these used 7.4 vCPU-hours."]}}